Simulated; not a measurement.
{"formula": "Fe2Co2Ni", "space_group": "I4/mmm", "property": "magnetocrystalline anisotropy and orbital moments", "method": {"name": "r²SCAN with spin–orbit coupling, in the projected form, by second variation, summed by tetrahedra", "program": "dft", "known_error": "On 20 ferromagnetic metals in our tests, given their measured structures and orders, it had the measured easy direction for 16 and the anisotropy constant within a factor of two for 10, but another order can reverse its sign. r²SCAN has no unique form for spins that can tilt. On 60 random magnets with small cells, in the DFT code but with smearing, older PAW data and coarser k-meshes, the spin–orbit part in its multicollinear form, which we trust less, differed from the projected form's by a median of 21%, and had the other sign for 6. In the projected form, second variation came within 10% of self-consistent runs for 56 of the 58 of those that had both."}, "notes": ["The anisotropy field is 2K/M, the magnetic hardness is √(K/μ₀M²), and the bound on the energy product is for a coercivity as large as that field.", "The anisotropy is for 0 K, and includes the dipolar energy. We haven't tested the orbital moments against measurements.", "The remaining notes are on the crystal's structure and ground state.", "r²SCAN puts the magnetic metals Cr, Fe and Co too low in energy beside many of their compounds, so one that has been made can seem unstable, most of all where that element is among its competing phases.", "r²SCAN can give a metal moments that are too large, or that the real one lacks, and can choose the wrong order."], "caution": "The crystal's structure or ground state is in some doubt; see the notes after the results.", "structure": {"cell": {"a": 2.849, "c": 13.99}, "sites": [["Fe", "4e", 0, 0, 0.3973], ["Co", "4e", 0, 0, 0.1972], ["Ni", "2a", 0, 0, 0]], "relaxed_in": "r²SCAN", "starting_structure": "a calculated one from the Alexandria database"}, "values": {"anisotropy_constant_MJ_per_m3": 0.52, "anisotropy_energy_meV_per_magnetic_atom": 0.037, "easy_axis": "c", "direction_is_clear_of_the_k_point_error": true, "anisotropy_field_T": 0.6, "magnetic_hardness_parameter": 0.37, "bound_on_the_energy_product_kJ_per_m3": 751, "spin_magnetisation_T": 2.18, "orbital_moments_μB": {"spins along c": {"Fe": 0.055, "Co": 0.066, "Ni": 0.06}, "spins along b": {"Fe": 0.051, "Co": 0.067, "Ni": 0.054}}}, "ground_state": {"method": "r²SCAN", "program": "dft", "energy_above_hull_meV_per_atom": 88, "magnetic_order": "ferromagnetic"}, "notes_on_the_results": {"notes": ["Spin–orbit coupling is added to the collinear state by second variation. In r²SCAN the spin moments within atomic spheres are Fe 3.09, Co 2.00, Ni 0.93 μB. The magnetic atoms are taken to be those of Fe, Co and Ni.", "The easiest direction is c. Spins along b cost 0.0366 meV per magnetic atom more, and along a, the hardest, 0.0369. The barrier between the first two is K = 0.52 MJ/m³, to within about 0.03 from the k-points and how they are summed.", "In meV per magnetic atom, the energy along b less that along c is made of +0.0375 from spin–orbit coupling in second variation with smearing, +0.0028 from removing the smearing and −0.0037 from the dipolar fields between the atoms (without a sample's shape). Half the change in each element's spin–orbit energy is Fe +0.0500, Co −0.0079, Ni −0.0045. That splits what two elements cause together equally between them, and would add up to the first part if second order were exact.", "Orbital moments are means over a site's atoms, projected on orthogonalised (Löwdin) atomic orbitals, in second variation, and positive where parallel to the atom's spin.", "The dipolar part is summed over the spin density of the run without spin–orbit coupling. It leaves out each atom's field on itself, taking an atom to be all the points that lie nearest to it. With touching spheres as the atoms, it would be −0.003 meV per magnetic atom, in place of −0.004.", "In its projected form, r²SCAN sees the spin density only along the direction that is being tested, so a tilt of the spins away from that direction has no exchange field.", "The finest k-mesh has 5,400 points. The directions' energies are summed on it by tetrahedra, which have no smearing but converge more slowly with the k-mesh. The density, the spin and orbital moments and the elements' shares have a Gaussian smearing of 0.1 eV. The PAW data and the cutoff, of 561 eV, are the defaults of the DFT code.", "The remaining notes are on the crystal's structure and ground state.", "The crystal's relaxation moved far from the starting structure.", "The crystal's relaxation began in space group Immm with 5 atoms in the primitive cell, and ended within 0.03 Å of the higher symmetry of space group I4/mmm."]}, "run_times": {"this_property": ["r²SCAN single point (5 atoms, 675 k-points, spin-polarised): 16 s on 4 vCPUs (Intel Xeon).", "NumPy and SciPy, dipolar sum over the spin density: 2 s on 4 vCPUs (Intel Xeon).", "r²SCAN single point with force-theorem magnetic anisotropy, continued from the converged state (5 atoms, 675 k-points, 5,400-point k-mesh for the non-self-consistent bands, spin-polarised): 2.2 min on 4 vCPUs (Intel Xeon).", "Together these used 9.9 vCPU-minutes."]}}